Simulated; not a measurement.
{"formula": "C5H6LiN3O3", "space_group": "P2_1/c", "property": "effective masses", "method": {"name": "r²SCAN+rVV10 without spin–orbit coupling or phonons, as the bare bands' conductivity masses, averaged over each edge's carriers at 300 K", "program": "The DFT code and BoltzTraP2 26.3.1"}, "notes": ["A carrier's mass is the harmonic mean over directions.", "The distance to the next band is the least at one k-point, among the states within 0.1 eV of the edge.", "Values are capped at 50 mₑ. A heavier mass is only rough, and the interpolation's noise can make it far too light.", "Coordinates of k are in the reciprocal axes of the conventional cell.", "The remaining notes are on the crystal's structure and ground state.", "The gap in r²SCAN+rVV10 is typically 20 to 30% too narrow, by our tests."], "caution": "Some of these results are doubtful; see the notes after them.", "values": {"electron_mass_mₑ": 10, "electron_masses_by_direction_mₑ": {"along b": 4.1, "along a": 27, "normal to the ab plane": "over 50"}, "electron_density_of_states_mass_mₑ": 10, "effective_density_of_conduction_states_at_300_K_per_cm3": 8.1e+20, "conduction_bottom_at": "zone-boundary point k = (0, 0.5, 0)", "distance_to_the_next_conduction_band_eV": 0.0, "hole_mass_mₑ": 22, "hole_masses_by_direction_mₑ": {"along b": 8.6, "at 5° from c": "over 50", "at 5° from the normal to the bc plane": "over 50"}, "hole_density_of_states_mass_mₑ": 20, "effective_density_of_valence_states_at_300_K_per_cm3": 2.3e+21, "valence_top_at": "near k = (0.33, 0.19, 0)", "distance_to_the_next_valence_band_eV": 0.0}, "structure": {"cell": {"a": 14.225, "b": 3.459, "c": 13.005, "beta": 106.45}, "sites": [["Li", "4e", 0.0669, 0.105, 0.4407], ["C", "4e", 0.1624, 0.6446, 0.1479], ["C", "4e", 0.2465, 0.5359, 0.1052], ["C", "4e", 0.2907, 0.2113, 0.4618], ["C", "4e", 0.3475, 0.5777, 0.1635], ["C", "4e", 0.3886, 0.1737, 0.5189], ["O", "4e", 0.0604, 0.5936, 0.3522], ["O", "4e", 0.078, 0.5733, 0.088], ["O", "4e", 0.1805, 0.7022, 0.7397], ["N", "4e", 0.2211, 0.1068, 0.5065], ["N", "4e", 0.376, 0.7194, 0.2635], ["N", "4e", 0.4176, 0.033, 0.618], ["H", "4e", -0.0077, 0.6268, 0.3123], ["H", "4e", 0.1014, 0.6681, 0.3046], ["H", "4e", 0.2676, 0.1725, 0.8812], ["H", "4e", 0.3218, 0.6691, 0.791], ["H", "4e", 0.4455, 0.2605, 0.4827], ["H", "4e", 0.4472, 0.8021, 0.2964]], "relaxed_in": "r²SCAN+rVV10", "starting_structure": "a measured one from the Crystallography Open Database"}, "ground_state": {"method": "r²SCAN+rVV10", "program": "dft", "energy_above_hull_meV_per_atom": 141, "magnetic_order": "none"}, "notes_on_the_results": {"notes": ["Electrons, whose edge lies at the zone-boundary point k = (0, 0.5, 0): 4.08 mₑ along b, 27.1 along a and 240 normal to the ab plane, with a harmonic mean of 10.5. Their density-of-states mass, with all bands and valleys, is 10.1 mₑ. Two bands meet at the edge, to within 5 meV.", "Holes, whose edge lies at a point near k = (0.33, 0.19, 0): 8.58 mₑ along b, 52 at 5° from c and 410 at 5° from the normal to the bc plane, with a harmonic mean of 21.7. Their density-of-states mass, with all bands and valleys, is 20.3 mₑ. At the edge's own wavevector, the next band lies 0.01 eV lower. Among the states within 0.1 eV of the edge, that vertical distance falls to zero.", "The remaining notes are on the crystal's structure and ground state.", "Its volume ends 6% smaller than in the measured structure from which it began. The calculation leaves out thermal and zero-point expansion."], "on_the_method": {"known_error": "We have no test on bands as narrow as its electrons' and holes', whose masses depend strongly on the functional, and whose real carriers often hop as small polarons."}}, "run_times": {"this_property": ["r²SCAN+rVV10 single point with band energies, 5 runs (72 atoms, 20 k-points): from 10 s (bands at 1 k-point) to 63 s (bands at 320 k-points) on 16 vCPUs (AMD EPYC), summing to 3.0 min.", "BoltzTraP2, band interpolation and Boltzmann transport (72 atoms, 10 bands, 109 irreducible k-points): 5 s on 4 vCPUs (AMD EPYC).", "Together these used 48 vCPU-minutes."]}}